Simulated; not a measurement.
{"formula": "K2NaScAs2", "space_group": "Ibam", "property": "spin–orbit splittings at the band edges", "method": {"name": "r²SCAN with spin–orbit coupling", "program": "dft", "known_error": "In our tests on 11 semiconductors with no atom heavier than tellurium, r²SCAN's split-off energies were typically 5% under the measured ones (in Carrier and Wei, arXiv:cond-mat/0403409), while its gaps are usually too narrow, and its spin splittings have had only one test against measurement (Sakano et al., arXiv:1205.3005)."}, "notes": ["The bands, and so the gap, were made self-consistent with spin–orbit coupling, with no atom moved.", "The crystal has an inversion, which with time reversal keeps every level twofold, so no band's spins are split.", "Coordinates of k are in the reciprocal axes of the conventional cell.", "The remaining notes are on the crystal's structure and ground state.", "The gap in r²SCAN+rVV10 is typically 20 to 30% too narrow, by our tests."], "structure": {"cell": {"a": 6.841, "b": 14.99, "c": 6.766}, "sites": [["K", "8j", 0.2197, 0.18, 0], ["Na", "4a", 0, 0, 0.25], ["Sc", "4b", 0.5, 0, 0.25], ["As", "8j", 0.2139, 0.4032, 0]], "relaxed_in": "r²SCAN+rVV10", "starting_structure": "a guess, made by putting other elements into another crystal's structure, and relaxing or resizing it with learned potentials"}, "values": {"r²SCAN_gap_without_the_coupling_eV": 1.57, "r²SCAN_gap_with_the_coupling_eV": 1.56, "valence_top_at": "near k = (0.48, 0.02, 0)", "conduction_bottom_at": "zone-boundary point k = (0, 1, 0)", "valence_spin_splitting_meV": 0, "valence_spin_splitting_coefficient_α_eV_Å": 0, "conduction_spin_splitting_meV": 0, "conduction_spin_splitting_coefficient_α_eV_Å": 0}, "ground_state": {"method": "r²SCAN+rVV10", "program": "dft", "energy_above_hull_meV_per_atom": 0, "magnetic_order": "none"}, "notes_on_the_results": {"notes": ["Without the coupling, neither edge is a threefold level that lies clear of the other bands, so no split-off energy is given."]}, "run_times": {"this_property": ["r²SCAN single point, 2 runs (12 atoms): 5 s (32 k-points) and 8 s (120 k-points) on 4 vCPUs (AMD EPYC).", "r²SCAN single point with band energies (12 atoms, 32 k-points, bands at 61 k-points): 15 s on 16 vCPUs (Intel Xeon).", "r²SCAN single point with band energies (12 atoms, 32 k-points, bands at 26 k-points): 9 s on 4 vCPUs (AMD EPYC).", "r²SCAN+SOC single point with band energies (12 atoms, 32 k-points, with a search for the band edges over many further k-points): 20 s on 16 vCPUs (Intel Xeon).", "Together these used 11 vCPU-minutes."]}}